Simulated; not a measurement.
{"formula": "K2MgSnCl6", "space_group": "P2_1/c", "property": "Bader charges", "method": {"name": "r²SCAN+rVV10, with Bader's analysis of the density", "program": "our DFT code", "known_error": "In our tests on over 100 crystals, our DFT code's and VASP's mean charges of an element differed by 0.01 e in the median, and by about 0.3 e at most, in perchlorates, where our DFT code's match a calculation with all the electrons."}, "notes": ["A Bader charge is not an oxidation state: in a salt it's usually smaller, and in an alloy it also counts how the atoms share the space.", "Our own script averages the atoms' charges, and gives any maximum of the density on a bond between two like atoms of a non-metal or metalloid to those atoms.", "The values leave out spin–orbit coupling.", "The remaining notes are on the crystal's structure and ground state.", "The gap of a halide in r²SCAN+rVV10 is typically 25 to 35% too narrow, by our tests."], "structure": {"cell": {"a": 7.031, "b": 7.443, "c": 12.375, "beta": 124.49}, "sites": [["K", "4e", 0.2216, 0.0776, 0.7479], ["Mg", "2a", 0, 0, 0], ["Sn", "2d", 0.5, 0, 0.5], ["Cl", "4e", 0.1241, 0.2116, 0.4491], ["Cl", "4e", 0.2448, 0.6812, 0.451], ["Cl", "4e", 0.3341, 0.0225, 0.2341]], "relaxed_in": "r²SCAN+rVV10", "starting_structure": "a calculated one from the Alexandria database"}, "values": {"mean_charges_e": {"K": 0.87, "Mg": 1.74, "Sn": 1.36, "Cl": -0.81}, "mean_basin_volumes_Å3": {"K": 21.0, "Mg": 5.6, "Sn": 21.7, "Cl": 32.9}}, "ground_state": {"method": "r²SCAN+rVV10", "program": "our DFT code", "energy_above_hull_meV_per_atom": 28, "magnetic_order": "none"}, "run_times": {"this_property": ["Our DFT code, r²SCAN+rVV10 single point with Bader charges (20 atoms, 72 k-points): 13 s on 16 vCPUs (Intel Xeon)."]}}